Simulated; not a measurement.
{"formula": "CaMn2C2", "space_group": "Fddd", "property": "orbital make-up of the electronic states", "method": {"name": "r²SCAN, with Löwdin's projections of the states", "program": "our DFT code", "known_error": "In our tests on 61 crystals, our DFT code and VASP agreed within 0.05 eV on a centre and 1 point on a share nine times in ten, but another choice of orbitals often changes a share by 10 to 60% of itself, and typically moves a centre by 0.1 eV, or by 0.3 for an early metal's d and 0.7 for a metal's p."}, "notes": ["Our DFT code projects the states on free atoms' orbitals, made orthogonal by Löwdin's method, and our own script averages over energy, so counts and shares are approximate.", "A shell's centre is the mean energy of the middle 80% of its filled states, over all its element's atoms, and its marks are the means around their 10% and 90% points. Its count includes its share of the bonds, so a formally empty shell has one too.", "Energies are from the Fermi level, and states are counted down to −12 eV, or −17 for C 2p. A shell may have gaps between its marks, so its centre is a mean and needn't be a level. Weight in a distant band can pull a mark far out, and the centre too.", "Densities of states are of both spins, and are converged to about 5%, except beside narrow peaks and in dips. Those at the Fermi level are averaged over about 0.1 eV, so beside a steep edge they take in its tail.", "The rest of the states lies in shells that aren't named, such as most elements' outer s, or in no orbital, as between the atoms. Most metals' empty p shells aren't projected on, so their neighbours' counts and shares take in part of that weight.", "The empty d shell of Ca is projected on for the shares, and not for the counts.", "The d shell of Ca is wide enough to take in part of the neighbours' states, so its weight at the Fermi level can be too high.", "The remaining notes are on the crystal's structure and ground state.", "r²SCAN can give a metal moments that are too large, or that the real one lacks, and can choose the wrong order."], "values": {"filled_shells": {"Mn 3d": {"electrons_per_atom": 5.7, "centre_eV": -2.89, "lower_mark_eV": -5.6, "upper_mark_eV": -0.8}, "C 2p": {"electrons_per_atom": 3.6, "centre_eV": -4.02, "lower_mark_eV": -5.6, "upper_mark_eV": -1.7}}, "states_at_the_fermi_level_per_eV_per_atom": 0.48, "mean_states_per_eV_per_atom_in_ranges_from_the_fermi_level": {"−1.5 to 0 eV": 0.51, "−0.3 to 0 eV": 0.36, "0 to 0.3 eV": 0.55, "0 to 1.5 eV": 0.53}, "shares_at_the_fermi_level_percent": {"Mn 3d": 74, "C 2p": 13, "Ca 3d": 7, "the rest": 6}, "states_at_the_fermi_level_per_eV_per_atom_of_its_element": {"Ca 3d": 0.17, "Mn 3d": 0.89, "C 2p": 0.15}}, "structure": {"origin_choice": 2, "cell": {"a": 6.111, "b": 8.591, "c": 9.243}, "sites": [["Ca", "8a", 0.125, 0.125, 0.125], ["Mn", "16g", 0.125, 0.125, 0.4917], ["C", "16f", 0.125, 0.4376, 0.125]], "relaxed_in": "r²SCAN", "starting_structure": "a calculated one, made by putting other elements into a structure from the Materials Project or the Crystallography Open Database and relaxing it with the learned potential PET-OMat"}, "ground_state": {"method": "r²SCAN", "program": "our DFT code", "energy_above_hull_meV_per_atom": 71, "magnetic_order": "antiferromagnetic"}, "notes_on_the_results": {"notes": ["Within 1.5 eV of the Fermi level the density of states, per eV and atom and averaged over about 0.1 eV, is highest (0.87) at −1.15 eV. It stays above half of that from −1.48 to −0.93 eV. Within 1.5 eV of the Fermi level it is lowest (0.26) at −0.40 eV."]}, "run_times": {"this_property": ["Our DFT code, r²SCAN single point with density of states, 2 runs (10 atoms, 8×8×8 k-mesh, 15×15×15 k-mesh for the density of states, spin-polarised): 88 to 95 s each on 16 vCPUs (AMD EPYC).", "Of these, the runs added for the analysis of the shells (methods run: r²SCAN) used 23 vCPU-minutes.", "Of these, the runs added for the analysis of the Fermi level (methods run: r²SCAN) used 25 vCPU-minutes.", "A calculation may also rest on runs that weren't added for it."]}}